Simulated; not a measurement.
{"formula": "CaAl2As2", "space_group": "R-3m", "property": "relaxed structure and formation energy", "method": {"name": "r²SCAN", "program": "dft", "known_error": "On compounds other than oxides and halides in our tests, it missed measured formation enthalpies by 0.06 eV per atom and volumes by 1.6% on average. Its competing phases and elements may have used one too. Put on one zero, their energies agreed within 0.13 meV per atom in nine of ten, but about one magnetic run in fifty ended in another state."}, "notes": ["A learned potential took the relaxation's first steps, and DFT finished it. No distortion of lower symmetry was looked for, except any that an order of spins or orbitals brings, so the crystal may be unstable against one.", "The hull is built from a list of measured and predicted phases of these elements, in the same method. Most of those were relaxed by a learned potential and then loosely by DFT, which in a few left the potential's cell as it was.", "The formation energy is relative to fcc Ca, fcc Al and black As (not its usual form).", "Our list of phases has no other structure of this formula, so none was compared."], "caution": "Some of these results are doubtful; see the notes after them.", "structure": {"cell": {"a": 3.976, "c": 25.49}, "sites": [["Ca", "3a", 0, 0, 0], ["Al", "6c", 0, 0, 0.4497], ["As", "6c", 0, 0, 0.2577]], "relaxed_in": "r²SCAN", "before_relaxation": {"source": "a calculated one, made by putting other elements into a structure from the Materials Project or the Crystallography Open Database and relaxing it with the learned potential PET-OMat", "space_group": "R-3m", "cell": {"a": 4.016, "c": 25.549}, "sites": [["Ca", "3a", 0, 0, 0], ["Al", "6c", 0, 0, 0.4496], ["As", "6c", 0, 0, 0.2582]]}}, "values": {"formation_energy_eV_per_atom": -0.825, "energy_above_hull_meV_per_atom": 34, "cohesive_energy_eV_per_atom": 3.83, "band_gap_eV": 0.49, "gap_is_direct": false, "least_direct_gap_eV": 1.45, "density_g_per_cm3": 3.48, "volume_Å3_per_atom": 23.27, "magnetic_order": "none", "dimensions_of_bonding": 3, "is_polar": false, "nearest_neighbours_Å": {"Al–As": 2.52, "Ca–As": 3.0}, "neighbours": {"Ca": "6 As at 3.00 Å [CaAs₆ octahedron, angles 83 to 97°]", "Al": "3 As at 2.52 Å and 1 Al at 2.56 Å [AlAs₃, with angles of 104°]", "As": "3 Al at 2.52 Å and 3 Ca at 3.00 Å"}, "shortest_distances_of_other_pairs_Å": {"Ca–Al": 3.75, "Ca–Ca": 3.98}, "lowest_mixture_of_other_formulas": [{"formula": "Ca3Al2As4", "space_group": "Pnnm", "share_of_atoms": 0.6, "formation_energy_eV_per_atom": -1.152, "structure_is_by_analogy": true}, {"formula": "AlAs", "space_group": "F-43m", "share_of_atoms": 0.267, "formation_energy_eV_per_atom": -0.626, "structure_is_from": "the Materials Project"}, {"formula": "Al", "share_of_atoms": 0.133}], "energy_above_that_mixture_meV_per_atom": 34}, "notes_on_the_results": {"notes": ["With a gap as narrow as this crystal's, r²SCAN can put the wrong valley lowest, as it does in Ge.", "Through its 6 As, Ca shares edges with 6 Ca and 6 Al, and corners with 6 Al. Through its 3 As, Al shares edges with 3 Ca, and corners with 3 Ca and 6 Al (Al–As–Al 104°).", "The relaxed crystal is itself among the listed phases, one built by analogy with a form of CaGa₂As₂.", "No moments survive from a start with parallel spins.", "The band gap is indirect, from the zone-boundary point k = (0, 0, 1.5) to the zone-boundary point k = (0, 0.5, 1). The least direct gap lies at the zone-boundary point k = (0, 0, 1.5). Here k is in the reciprocal axes of the conventional cell.", "In r²SCAN, a gap as narrow as this crystal's is often half the real one, or less."]}, "run_times": {"relaxation_and_ground_state": ["The learned potential PET-MAD, first guess at the structure, which DFT may not use (5 atoms): 10 s on 4 vCPUs (Intel Xeon).", "r²SCAN single point, 2 runs (5 atoms): 4 s (100 k-points, spin-polarised) and 7 s (392 k-points) on 4 vCPUs.", "r²SCAN relaxation (5 atoms, 100 k-points, 5 steps): 5 s on 4 vCPUs (Intel Xeon 6975P-C).", "r²SCAN single point with band energies, 2 runs (5 atoms, 242 k-points): 4 s (bands at 40 k-points) and 36 s (bands at 150 k-points) on 4 vCPUs (AMD EPYC).", "Together these used 4.4 vCPU-minutes."]}}